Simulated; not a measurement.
{"formula": "Pd2As", "space_group": "Amm2", "property": "orbital make-up of the electronic states", "method": {"name": "r²SCAN, with Löwdin's projections of the states", "program": "our DFT code", "known_error": "In our tests on 61 crystals, our DFT code and VASP agreed within 0.05 eV on a centre and 1 point on a share nine times in ten, but another choice of orbitals often changes a share by 10 to 60% of itself, and typically moves a centre by 0.1 eV, or by 0.3 for an early metal's d and 0.7 for a metal's p."}, "notes": ["Our DFT code projects the states on free atoms' orbitals, made orthogonal by Löwdin's method, and our own script averages over energy, so counts and shares are approximate.", "A shell's centre is the mean energy of the middle 80% of its filled states, over all its element's atoms, and its marks are the means around their 10% and 90% points. Its count includes its share of the bonds, so a formally empty shell has one too.", "Energies are from the Fermi level, and states are counted down to −12 eV, or −17 for As 4s and As 4p. A shell may have gaps between its marks, so its centre is a mean and needn't be a level. Weight in a distant band can pull a mark far out, and the centre too.", "Densities of states are of both spins, and are converged to about 5%, except beside narrow peaks and in dips. Those at the Fermi level are averaged over about 0.1 eV, so beside a steep edge they take in its tail.", "The rest of the states lies in shells that aren't named, such as most elements' outer s, or in no orbital, as between the atoms. Most metals' empty p shells aren't projected on, so their neighbours' counts and shares take in part of that weight."], "caution": "The crystal's structure or ground state is in some doubt; see the notes after the results.", "values": {"filled_shells": {"Pd 4d": {"electrons_per_atom": 9.2, "centre_eV": -3.15, "lower_mark_eV": -5.3, "upper_mark_eV": -1.5}, "As 4s": {"electrons_per_atom": 1.7, "centre_eV": -11.68, "lower_mark_eV": -13.3, "upper_mark_eV": -3.1}, "As 4p": {"electrons_per_atom": 3.4, "centre_eV": -4.69, "lower_mark_eV": -6.7, "upper_mark_eV": -0.9}}, "states_at_the_fermi_level_per_eV_per_atom": 0.5, "mean_states_per_eV_per_atom_in_ranges_from_the_fermi_level": {"−1.5 to 0 eV": 0.58, "−0.3 to 0 eV": 0.43, "0 to 0.3 eV": 0.46, "0 to 1.5 eV": 0.37}, "shares_at_the_fermi_level_percent": {"Pd 4d": 51, "As 4p": 34, "As 4s": 6, "the rest": 9}, "states_at_the_fermi_level_per_eV_per_atom_of_its_element": {"Pd 4d": 0.38, "As 4s": 0.093, "As 4p": 0.51}}, "structure": {"cell": {"a": 3.072, "b": 3.812, "c": 8.155}, "sites": [["Pd", "2a", 0, 0, 0], ["Pd", "2b", 0.5, 0, 0.3047], ["As", "2a", 0, 0, 0.6959]], "relaxed_in": "r²SCAN", "starting_structure": "a calculated one from the Alexandria database"}, "ground_state": {"method": "r²SCAN", "program": "our DFT code", "energy_above_hull_meV_per_atom": 62, "magnetic_order": "none"}, "notes_on_the_results": {"notes": ["Within 1.5 eV of the Fermi level the density of states, per eV and atom and averaged over about 0.1 eV, is highest (0.97) at the lower end of that range. Within 1.5 eV of the Fermi level it is lowest (0.31) at +0.55 eV.", "The remaining notes are on the crystal's structure and ground state.", "Another structure of this formula, a measured one (COD 9012381) in space group Cmc2_1, lies 60 meV per atom below the crystal."]}, "run_times": {"this_property": ["Our DFT code, r²SCAN single point with density of states (3 atoms, 1,200 k-points, 7,581-point k-mesh for the density of states): 94 s on 4 vCPUs (Intel Xeon)."]}}